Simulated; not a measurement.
{"formula": "YSi", "space_group": "Cmcm", "property": "relaxed structure and ground state", "method": {"name": "r²SCAN", "program": "VASP 6.6.1", "in_general": "The crystal is relaxed with density functional theory in VASP, a plane-wave PAW code, using r²SCAN, a meta-GGA functional, with spin. DFT starts from a learned potential's guess (PET-MAD or PET-OMat) where that lies near the starting structure, and from the starting structure too where the guess goes far. A few collinear magnetic orders are tried wherever a moment survives, and the relaxation keeps the starting symmetry unless such an order lowers it. All this is at 0 K, for perfectly ordered crystals, without zero-point energy, spin–orbit coupling, a Hubbard U or long-range dispersion forces. VASP gives the energies, forces and stresses, and our own optimiser moves the atoms and the cell, with the stress corrected for the finite cutoff."}, "values": {"volume_Å3_per_atom": 21.72, "density_g_per_cm3": 4.47, "formation_energy_eV_per_atom": -0.9, "cohesive_energy_eV_per_atom": 5.3, "band_gap_eV": 0.0, "magnetic_order": "none"}, "structure": {"cell": {"a": 4.286, "b": 10.56, "c": 3.838}, "sites": [["Y", "4c", 0, 0.1405, 0.25], ["Si", "4c", 0, 0.4244, 0.25]], "relaxed_in": "r²SCAN", "starting_structure": "a calculated one from the Materials Project", "before_relaxation": {"space_group": "Cmcm", "cell": {"a": 4.287, "b": 10.568, "c": 3.834}, "sites": [["Y", "4c", 0, 0.1406, 0.25], ["Si", "4c", 0, 0.4245, 0.25]]}}, "notes_on_the_results": {"notes": ["Relaxed YSi: space group Cmcm, 4 atoms in the primitive cell, 21.72 Å³ per atom, 4.47 g/cm³", "Neighbours: Y has 7 Si (4 at 2.96, 1 at 3.00 and 2 at 3.13 Å) and 6 Y (2 at 3.53 and 4 at 3.69 Å). Si has 2 Si at 2.50 Å (100° apart) and 7 Y (4 at 2.96, 1 at 3.00 and 2 at 3.13 Å).", "Formation energy: −0.900 eV per atom, from hcp Y (space group P6_3/mmc, ferromagnetic in r²SCAN, unlike the real metal; the moments lower it by about 40 meV per atom) and Si (space group Fd-3m).", "Cohesive energy: 5.30 eV per atom, from free atoms. The elements' own are Y 4.13, Si 4.67. These all leave out spin–orbit coupling, which usually lowers a free atom's energy more than a bound one's, and so would probably lower the crystal's cohesive energy by up to about 0.03 eV per atom.", "Magnetism: no moments. No lower state came from starting with parallel spins. The first, coarse run had moments, which died in the relaxation.", "Band gap (r²SCAN): none, so it is a metal. The density of states at the Fermi level, averaged over about 0.1 eV, is 0.47 per eV per atom."]}, "run_times": {"this_calculation": ["VASP, r²SCAN single point, 3 runs (4 atoms, light settings): from 40 s (256 k-points) to 69 s (256 k-points, spin-polarised) on 4 vCPUs (AMD EPYC), summing to 2.5 min.", "The learned potential PET-OMat, finite-difference Hessian to precondition DFT's relaxation, 3 runs (4 atoms): 9 to 11 s each on 4 vCPUs (AMD EPYC), summing to 31 s.", "VASP, r²SCAN relaxation, 3 runs (4 atoms): from 2.0 min to 2.9 min (both of those: 216 k-points, spin-polarised, 3 steps) on 16 vCPUs, summing to 7.3 min.", "VASP, r²SCAN single point with band energies (4 atoms, 480 k-points, bands at 238 k-points): 3.4 min on 4 vCPUs (AMD EPYC).", "Together these used 2.4 vCPU-hours."]}}